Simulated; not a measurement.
{"formula": "Pb3O2Br2", "space_group": "Pnma", "property": "band gap under pressure", "method": {"name": "r²SCAN+rVV10, from cells of slightly less and more volume with the shape and atoms relaxed, at 0 K", "program": "dft", "known_error": "In our tests of r²SCAN on nine mostly stiff crystals without moments, the gap's dE/d ln V was on average 1.0 eV from the measured one and its dE/dP 7 meV per GPa, though a soft crystal's error per GPa can be many times that."}, "notes": ["The slopes leave out spin–orbit coupling, which can change them.", "The remaining notes are on the crystal's structure and ground state.", "The gap in r²SCAN+rVV10 is typically 20 to 30% too narrow, by our tests.", "With spin–orbit coupling a gap in r²SCAN+rVV10 is usually too narrow, so it needn't be nearer the real one than the gap without."], "caution": "The crystal's structure or ground state is in some doubt; see the notes after the results.", "structure": {"cell": {"a": 12.229, "b": 5.876, "c": 9.787}, "sites": [["Pb", "4c", 0.0583, 0.25, 0.2118], ["Pb", "4c", 0.0776, 0.25, 0.5802], ["Pb", "4c", 0.286, 0.25, 0.8698], ["O", "8d", 0.079, 0.0042, 0.3905], ["Br", "4c", 0.3113, 0.25, 0.1966], ["Br", "4c", 0.369, 0.25, 0.5758]], "relaxed_in": "r²SCAN+rVV10", "starting_structure": "a measured one from the Crystallography Open Database"}, "values": {"gap_slope_with_pressure_meV_per_GPa": -95.8, "gap_slope_with_log_volume_eV": 2.59, "least_direct_gap_slope_with_log_volume_eV": 2.44, "hydrostatic_bulk_modulus_GPa": 27.0}, "ground_state": {"method": "r²SCAN+rVV10", "program": "dft", "energy_above_hull_meV_per_atom": 0, "band_gap_eV": 2.61, "band_gap_with_spin_orbit_eV": 2.42, "magnetic_order": "none"}, "notes_on_the_results": {"notes": ["With 2% less and more volume (steps of 0.02 in ln V), and the shape and atoms relaxed, the pressure changes by +0.58 and −0.50 GPa, which is a bulk modulus of 27.0 GPa. Each 1% of volume changes a by 0.34%, b by 0.19% and c by 0.46%.", "The r²SCAN+rVV10 gap changes by −52 meV when squeezed and by +52 meV when stretched, so dE/d ln V is 2.59 eV and dE/dP is −95.8 meV per GPa.", "The least direct gap changes by −49 meV when squeezed and by +49 meV when stretched, so its dE/d ln V is 2.44 eV and its dE/dP is −90.1 meV per GPa.", "The remaining notes are on the crystal's structure and ground state.", "The ground state's band edges weren't searched for again with spin–orbit coupling, so its gap with that may be too wide."]}, "run_times": {"this_property": ["r²SCAN+rVV10 relaxation in a fixed cell, 8 runs (28 atoms, 60 k-points): from 19 s (4 steps) to 47 s (5 steps) on 16 vCPUs, summing to 4.5 min.", "r²SCAN+rVV10 single point with band energies, 3 runs (28 atoms, 16 k-points, bands at 71 k-points): 34 to 38 s each on 16 vCPUs, summing to 1.8 min.", "Together these used 1.7 vCPU-hours."]}}